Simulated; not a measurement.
{"series": "Ions by the loss of Et from MEt2(OH), in the gas", "what_changes": "the central atom, M", "about": "These values are gathered from the members' own records, and the series may have further members that aren't given here. A pair of members is compared in the methods that have both. The methods disagree on it if two put it in opposite orders, each by more than any stated margin, and it's otherwise too close to tell if one is within that margin. Signs are counted likewise. A percentage is null where the mean size is within the margin. Agreement between methods doesn't show that they're right.", "quantities": [{"quantity": "the threshold at 0 K of dissociative attachment, with the electron on what is lost, in eV", "methods_and_checks": ["A threshold is the least energy that an electron has to bring for the parts at rest, with no barrier or resonance calculated, and a negative one means that the step gives out energy. Single points in PySCF, in a triple-zeta basis with diffuse functions (quadruple zeta for CCSD(T)), on ωB97X-D3(BJ) structures, with a shared spin–orbit shift and, unless the value is vertical, zero-point energy. A member may never have been made. Each ion has the lowest form that any start reached. Other isomers weren't searched for, and may lie lower. Thresholds of attachment aren't checked against measurements."], "members": [{"member": "e⁻ + ScEt2(OH) → ScEt(OH) + C2H5⁻", "note": "ScEt2(OH) has 2 further Sc–C contacts at a bonding distance (2.58 Å) and 2 further Sc–H contacts at a bonding distance (2.21 Å).", "ωB97M-V": 3.08, "PBE0-D3(BJ)": 3.08, "r²SCAN-D4": 3.07, "B2GP-PLYP-D3(BJ)": 3.12, "CCSD(T)": 3.16}, {"member": "e⁻ + YEt2(OH) → YEt(OH) + C2H5⁻", "note": "YEt2(OH) has 2 further Y–C contacts at a bonding distance (2.73 Å) and 2 further Y–H contacts at a bonding distance (2.36 Å).", "ωB97M-V": 3.01, "PBE0-D3(BJ)": 2.95, "r²SCAN-D4": 2.93, "B2GP-PLYP-D3(BJ)": 2.96, "CCSD(T)": 2.95}, {"member": "e⁻ + LaEt2(OH) → LaEt(OH) + C2H5⁻", "note": "LaEt2(OH) has 2 further La–C contacts at a bonding distance (2.91, 2.92 Å) and 2 further La–H contacts at a bonding distance (2.51 Å). LaEt(OH) has 1 further La–C contact at a bonding distance (2.85 Å).", "ωB97M-V": 2.87, "PBE0-D3(BJ)": 2.82, "r²SCAN-D4": 2.72, "B2GP-PLYP-D3(BJ)": 2.85, "CCSD(T)": 2.74}], "agreement": {"margin": 0.05, "all methods": {"on_each_member's_sign": {"agree": 3, "disagree": 0}, "on_each_pair's_order": {"agree": 3, "disagree": 0}}, "PBE0-D3(BJ) against ωB97M-V": {"on_each_member's_sign": {"agree": 3, "disagree": 0}, "on_each_pair's_order": {"agree": 3, "disagree": 0}, "mean_difference": -0.0367, "mean_absolute_difference_as_percent_of_the_mean_size": 1.2, "mean_absolute_difference_in_changes_between_members_as_percent_of_their_mean_size": 28.6}, "r²SCAN-D4 against ωB97M-V": {"on_each_member's_sign": {"agree": 3, "disagree": 0}, "on_each_pair's_order": {"agree": 3, "disagree": 0}, "mean_difference": -0.08, "mean_absolute_difference_as_percent_of_the_mean_size": 2.7, "mean_absolute_difference_in_changes_between_members_as_percent_of_their_mean_size": 66.7}, "B2GP-PLYP-D3(BJ) against ωB97M-V": {"on_each_member's_sign": {"agree": 3, "disagree": 0}, "on_each_pair's_order": {"agree": 3, "disagree": 0}, "mean_difference": -0.01, "mean_absolute_difference_as_percent_of_the_mean_size": 1.2, "mean_absolute_difference_in_changes_between_members_as_percent_of_their_mean_size": 42.9}, "CCSD(T) against ωB97M-V": {"on_each_member's_sign": {"agree": 3, "disagree": 0}, "on_each_pair's_order": {"agree": 3, "disagree": 0}, "mean_difference": -0.0367, "mean_absolute_difference_as_percent_of_the_mean_size": 3.0, "mean_absolute_difference_in_changes_between_members_as_percent_of_their_mean_size": 100.0}}}, {"quantity": "the threshold at 0 K of dissociative ionisation, in eV", "methods_and_checks": ["A threshold is the least energy that an electron has to bring for the parts at rest, with no barrier or resonance calculated, and a negative one means that the step gives out energy. Single points in PySCF, in a triple-zeta basis with diffuse functions (quadruple zeta for CCSD(T)), on ωB97X-D3(BJ) structures, with a shared spin–orbit shift and, unless the value is vertical, zero-point energy. A member may never have been made. Each ion has the lowest form that any start reached. Other isomers weren't searched for, and may lie lower. The check that follows covers only the members that are marked as within it. On 16 measured thresholds of dissociative ionisation (of halomethanes, three hydrides and three carbonyls), ωB97M-V is off by a mean of 0.25 eV (2.1%), which passes the limit of 3% that was set beforehand, as do its trends."], "members": [{"member": "e⁻ + ScEt2(OH) → ScEt(OH)⁺ + C2H5 + 2 e⁻", "note": "ScEt2(OH) has 2 further Sc–C contacts at a bonding distance (2.58 Å) and 2 further Sc–H contacts at a bonding distance (2.21 Å).", "ωB97M-V": 8.4, "PBE0-D3(BJ)": 8.29, "r²SCAN-D4": 8.16, "B2GP-PLYP-D3(BJ)": 8.43, "CCSD(T)": 8.58}, {"member": "e⁻ + YEt2(OH) → YEt(OH)⁺ (rearranged) + C2H5 + 2 e⁻", "note": "YEt2(OH) has 2 further Y–C contacts at a bonding distance (2.73 Å) and 2 further Y–H contacts at a bonding distance (2.36 Å). YEt(OH)⁺ has 1 new Y–C contact at a bonding distance (2.63 Å) and 1 new Y–H contact at a bonding distance (2.24 Å). So this value isn't comparable with an intact ion's.", "ωB97M-V": 8.02, "PBE0-D3(BJ)": 7.88, "r²SCAN-D4": 7.76, "B2GP-PLYP-D3(BJ)": 8.0, "CCSD(T)": 8.1}, {"member": "e⁻ + LaEt2(OH) → LaEt(OH)⁺ (rearranged) + C2H5 + 2 e⁻", "note": "LaEt2(OH) has 2 further La–C contacts at a bonding distance (2.91, 2.92 Å) and 2 further La–H contacts at a bonding distance (2.51 Å). LaEt(OH)⁺ has 1 new La–H contact at a bonding distance (2.38 Å). So this value isn't comparable with an intact ion's.", "ωB97M-V": 7.32, "PBE0-D3(BJ)": 7.22, "r²SCAN-D4": 7.08, "B2GP-PLYP-D3(BJ)": 7.33, "CCSD(T)": 7.33}], "agreement": {"margin": 0.05, "all methods": {"on_each_member's_sign": {"agree": 3, "disagree": 0}, "on_each_pair's_order": {"agree": 3, "disagree": 0}}, "PBE0-D3(BJ) against ωB97M-V": {"on_each_member's_sign": {"agree": 3, "disagree": 0}, "on_each_pair's_order": {"agree": 3, "disagree": 0}, "mean_difference": -0.117, "mean_absolute_difference_as_percent_of_the_mean_size": 1.5, "mean_absolute_difference_in_changes_between_members_as_percent_of_their_mean_size": 3.7}, "r²SCAN-D4 against ωB97M-V": {"on_each_member's_sign": {"agree": 3, "disagree": 0}, "on_each_pair's_order": {"agree": 3, "disagree": 0}, "mean_difference": -0.247, "mean_absolute_difference_as_percent_of_the_mean_size": 3.1, "mean_absolute_difference_in_changes_between_members_as_percent_of_their_mean_size": 1.9}, "B2GP-PLYP-D3(BJ) against ωB97M-V": {"on_each_member's_sign": {"agree": 3, "disagree": 0}, "on_each_pair's_order": {"agree": 3, "disagree": 0}, "mean_difference": 0.00667, "mean_absolute_difference_as_percent_of_the_mean_size": 0.3, "mean_absolute_difference_in_changes_between_members_as_percent_of_their_mean_size": 4.6}, "CCSD(T) against ωB97M-V": {"on_each_member's_sign": {"agree": 3, "disagree": 0}, "on_each_pair's_order": {"agree": 3, "disagree": 0}, "mean_difference": 0.09, "mean_absolute_difference_as_percent_of_the_mean_size": 1.1, "mean_absolute_difference_in_changes_between_members_as_percent_of_their_mean_size": 15.7}}}, {"quantity": "the threshold at 0 K of dissociative attachment, with the electron on what remains, in eV", "methods_and_checks": ["A threshold is the least energy that an electron has to bring for the parts at rest, with no barrier or resonance calculated, and a negative one means that the step gives out energy. Single points in PySCF, in a triple-zeta basis with diffuse functions (quadruple zeta for CCSD(T)), on ωB97X-D3(BJ) structures, with a shared spin–orbit shift and, unless the value is vertical, zero-point energy. A member may never have been made. Each ion has the lowest form that any start reached. Other isomers weren't searched for, and may lie lower. Thresholds of attachment aren't checked against measurements."], "members": [{"member": "e⁻ + ScEt2(OH) → ScEt(OH)⁻ + C2H5", "note": "ScEt2(OH) has 2 further Sc–C contacts at a bonding distance (2.58 Å) and 2 further Sc–H contacts at a bonding distance (2.21 Å).", "ωB97M-V": 2.13, "PBE0-D3(BJ)": 2.06, "r²SCAN-D4": 2.1, "B2GP-PLYP-D3(BJ)": 2.07, "CCSD(T)": 2.02}, {"member": "e⁻ + YEt2(OH) → YEt(OH)⁻ + C2H5", "note": "YEt2(OH) has 2 further Y–C contacts at a bonding distance (2.73 Å) and 2 further Y–H contacts at a bonding distance (2.36 Å).", "ωB97M-V": 1.92, "PBE0-D3(BJ)": 1.81, "r²SCAN-D4": 1.83, "B2GP-PLYP-D3(BJ)": 1.79, "CCSD(T)": 1.68}, {"member": "e⁻ + LaEt2(OH) → LaEt(OH)⁻ + C2H5", "note": "LaEt2(OH) has 2 further La–C contacts at a bonding distance (2.91, 2.92 Å) and 2 further La–H contacts at a bonding distance (2.51 Å).", "ωB97M-V": 2.05, "PBE0-D3(BJ)": 1.93, "r²SCAN-D4": 1.92, "B2GP-PLYP-D3(BJ)": 1.92, "CCSD(T)": 1.76}], "agreement": {"margin": 0.05, "all methods": {"on_each_member's_sign": {"agree": 3, "disagree": 0}, "on_each_pair's_order": {"agree": 3, "disagree": 0}}, "PBE0-D3(BJ) against ωB97M-V": {"on_each_member's_sign": {"agree": 3, "disagree": 0}, "on_each_pair's_order": {"agree": 3, "disagree": 0}, "mean_difference": -0.1, "mean_absolute_difference_as_percent_of_the_mean_size": 4.9, "mean_absolute_difference_in_changes_between_members_as_percent_of_their_mean_size": 23.8}, "r²SCAN-D4 against ωB97M-V": {"on_each_member's_sign": {"agree": 3, "disagree": 0}, "on_each_pair's_order": {"agree": 3, "disagree": 0}, "mean_difference": -0.0833, "mean_absolute_difference_as_percent_of_the_mean_size": 4.1, "mean_absolute_difference_in_changes_between_members_as_percent_of_their_mean_size": 47.6}, "B2GP-PLYP-D3(BJ) against ωB97M-V": {"on_each_member's_sign": {"agree": 3, "disagree": 0}, "on_each_pair's_order": {"agree": 3, "disagree": 0}, "mean_difference": -0.107, "mean_absolute_difference_as_percent_of_the_mean_size": 5.2, "mean_absolute_difference_in_changes_between_members_as_percent_of_their_mean_size": 33.3}, "CCSD(T) against ωB97M-V": {"on_each_member's_sign": {"agree": 3, "disagree": 0}, "on_each_pair's_order": {"agree": 3, "disagree": 0}, "mean_difference": -0.213, "mean_absolute_difference_as_percent_of_the_mean_size": 10.5, "mean_absolute_difference_in_changes_between_members_as_percent_of_their_mean_size": 85.7}}}]}